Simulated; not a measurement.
{"formula": "Sr2ZnF6", "space_group": "P2_1/c", "property": "effective masses", "method": {"name": "r²SCAN without spin–orbit coupling or phonons, as the bare bands' conductivity masses, averaged over each edge's carriers at 300 K", "program": "The DFT code and BoltzTraP2 26.3.1", "known_error": "We have no test on bands as narrow as its holes', whose masses depend strongly on the functional, and whose real carriers often hop as small polarons, while in our tests the electrons' masses of 12 semiconductors were 8% off HSE06's."}, "notes": ["A carrier's mass is the harmonic mean over directions.", "The distance to the next band is the least at one k-point, among the states within 0.1 eV of the edge.", "A density-of-states mass gives the effective density of states at 300 K, and can lie under the conductivity mass where a band isn't parabolic.", "Values are capped at 50 mₑ. A heavier mass is only rough, and the interpolation's noise can make it far too light.", "The remaining notes are on the crystal's structure and ground state.", "The gap of a halide in r²SCAN is typically 25 to 35% too narrow, by our tests."], "values": {"electron_mass_mₑ": 0.55, "electron_masses_by_direction_mₑ": {"at 12° from [10−1]": 0.54, "at 21° from [101]": 0.55, "along b": 0.56}, "electron_density_of_states_mass_mₑ": 0.54, "effective_density_of_conduction_states_at_300_K_per_cm3": 1e+19, "conduction_bottom_at": "Γ", "distance_to_the_next_conduction_band_eV": 2.07, "hole_mass_mₑ": 23, "hole_masses_by_direction_mₑ": {"at 6° from c": 15, "along b": 22, "at 6° from the normal to the bc plane": "over 50"}, "hole_density_of_states_mass_mₑ": 17, "effective_density_of_valence_states_at_300_K_per_cm3": 1.7e+21, "valence_top_at": "Γ", "distance_to_the_next_valence_band_eV": 0.0}, "structure": {"cell": {"a": 5.382, "b": 6.508, "c": 9, "beta": 122.34}, "sites": [["Sr", "4e", 0.281, 0.1032, 0.7403], ["Zn", "2a", 0, 0, 0], ["F", "4e", 0.128, 0.0445, 0.2481], ["F", "4e", 0.2017, 0.7148, 0.0631], ["F", "4e", 0.3653, 0.1487, 0.0508]], "relaxed_in": "r²SCAN", "starting_structure": "a calculated one from the Alexandria database"}, "ground_state": {"method": "r²SCAN", "program": "dft", "energy_above_hull_meV_per_atom": 50, "magnetic_order": "none"}, "notes_on_the_results": {"notes": ["Holes, whose edge lies at Γ: 14.7 mₑ at 6° from c, 21.5 along b and 74 at 6° from the normal to the bc plane, with a harmonic mean of 23.4. Their density-of-states mass, with all bands and valleys, is 16.9 mₑ. At the edge's own wavevector, the next band lies 0.17 eV lower. Among the states within 0.1 eV of the edge, that vertical distance falls to zero."]}, "run_times": {"this_property": ["r²SCAN single point with band energies, 5 runs (18 atoms, 36 k-points): from 9 s (bands at 66 k-points) to 23 s (bands at 320 k-points) on 16 vCPUs (AMD EPYC), summing to 77 s.", "BoltzTraP2, band interpolation and Boltzmann transport (18 atoms, 5 bands, 396 irreducible k-points): 5 s on 4 vCPUs (AMD EPYC).", "Together these used 21 vCPU-minutes."]}}